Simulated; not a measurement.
{"formula": "Mg2PdGa", "space_group": "P6_3/mmc", "property": "optical response and colour of a metal", "method": {"name": "r²SCAN", "program": "dft", "known_error": "In our tests on 21 metals, its reflectance near 633 nm missed the measured one by 4 percentage points in the median, but by 19 to 28 in copper, TiN and AuAl₂, and in an earlier test by 38 in VN."}, "notes": ["The spectrum is that of independent particles, without local fields or spin–orbit coupling. The free electrons' damping isn't calculated, but taken as 0.1 eV. The transitions between bands are smeared by 0.1 eV, and their lifetimes, which would smooth peaks and dips, are left out.", "A reflectance is a flat surface's at normal incidence, and the colour is that of its mirror reflection in daylight. They and ε are means over polarisations. The film is free-standing and has that mean ε, and the sunlight is AM1.5G. The sphere is far smaller than the wavelength, and a value for a range is a mean over photon energy. The dip is the lowest clear local minimum from 390 to 750 nm, and its place is only rough.", "The lowest plasmon is taken as the first energy at which ε₁ rises through zero with an ε₂ under 2, or under 5 if that zero is sharp. The strongest peak of energy loss can lie far higher. Over 8 eV ε₁ often grazes zero, so the plasmon can be many eV wide, and another zero could have counted. Its energy hasn't been tested against measurement."], "structure": {"cell": {"a": 4.371, "c": 8.682}, "sites": [["Mg", "4f", "1/3", "2/3", 0.584], ["Pd", "2c", "1/3", "2/3", 0.25], ["Ga", "2b", 0, 0, 0.25]], "relaxed_in": "r²SCAN", "starting_structure": "a calculated one from the Open Quantum Materials Database"}, "values": {"unscreened_plasma_energy_of_free_electrons_eV": 5.94, "least_unscreened_plasma_energy_over_polarisations_eV": 3.49, "polarisation_of_plasmon_and_onset": "across c", "lowest_plasmon_eV": 14.13, "interband_onset_eV": null, "reflectance_percent": {"450 nm": 47, "550 nm": 63, "633 nm": 63, "650 nm": 62}, "permittivity_at_633_nm": {"ε1": -3.2, "ε2": 20}, "dip_in_reflectance": {"wavelength_nm": 440, "reflectance_percent": 47}, "interband_ε2": {"0.5 eV": 30, "0.75 eV": 31, "1 eV": 13, "1.25 eV": 10, "1.5 eV": 13, "2 eV": 19, "3 eV": 14, "5 eV": 4.7}, "plasmonic_quality_−ε1/ε2_at_633_nm": 0.16, "colour_CIELAB": {"L*": 83, "a*": -3, "b*": 12, "C*": 12}, "sunlight_absorbed_by_an_opaque_piece_percent": 36, "daylight_through_a_10_nm_film_percent": 26, "width_of_hyperbolic_range_eV": 0.5, "absorption_of_a_small_sphere_in_water_um2_per_um3": {"400 to 700 nm": 18, "700 to 1350 nm": 4.3}, "mean_interband_ε2_from_800_to_2500_nm": 19}, "ground_state": {"method": "r²SCAN", "program": "dft", "energy_above_hull_meV_per_atom": 0, "magnetic_order": "none"}, "notes_on_the_results": {"notes": ["The free electrons' plasma energy is 5.94 eV (6.8 across c and 3.5 along c). The plasmon is given for light polarised across c, where the crystal conducts best. That polarisation's ε₁ first rises through zero at 2.86 eV, but with an ε₂ of 11 that is too damped to count as a plasmon. The lowest zero that is sharp, or has little loss, is the plasmon at 14.13 eV.", "Up to 8 eV, the mean ε₂ of the transitions between bands has local peaks of 36 at 0.6 eV, 20 at 1.9 eV and 16 at 3.2 eV. For light polarised across c, the ε₂ of the transitions between bands is already over 1 at 0.3 eV, the lowest energy that is looked at, so no onset is given. A clear window, in which it stays under 1 just above the plasmon, is looked for only where the plasmon lies under 5 eV.", "At 633 nm, by axis, ε is −11 + 15i across c and 12 + 30i along c. Depending on the polarisation, it reflects 66% across c and 56% along c, a contrast of 10 points.", "Between 0.5 and 5 eV, a small sphere of it in water absorbs with its most prominent peak at 2.60 eV, where its cross-section for each volume is 26 μm² per μm³ and ε is −2.5 + 8.9i for the polarisation that absorbs most. By 5 eV that cross-section has risen further, to 112. The sphere's plasmon needs ε₁ near −3.5 and a small ε₂.", "From 0.98 eV to 1.48 eV the crystal is hyperbolic: ε₁ is negative for one polarisation and positive for another, and in both larger in size than ε₂. The loss matters least at 1.22 eV, where ε is −28 + 15i across c and 15 + 7.8i along c. Its lower end is set by the positive ε₁, and just beyond it ε is 6.7 + 7.0i along c. Its upper end is set by the negative ε₁, and just beyond it ε is −14 + 14i across c."]}, "run_times": {"this_property": ["r²SCAN single point with independent-particle optics (8 atoms, 500 k-points, 53 empty bands): 18 min on 4 vCPUs (AMD EPYC)."]}}